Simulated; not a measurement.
{"material": "amorphous Nb₀.₉Mg₀.₁O₂.₃₅ on GaN", "family": "amorphous insulators on GaN and silicon carbide", "design": {"channel": "GaN", "host": "Nb", "guest": "Mg", "share": 0.1, "nitrogen": 0}, "what": "one cell of amorphous Nb₀.₉Mg₀.₁O₂.₃₅", "formula": "Mg3Nb28O73", "method": "Quenched from the melt with the learned potential PET-MAD, which also gave the vibrations, and relaxed with its cell in r²SCAN (our DFT code). The gap with vibrations is from one snapshot, so its difference from the gap at rest is noisy. A gap is at Γ. It passes over one filled level for every 20 anions, and up to as many empty ones that are spread over fewer than ten atoms. Our DFT code is version 0.2.0, and VASP is version 6.6.1, in our patched build r10. PET-MAD gives forces in two ways, as the gradient of its energy and by a quicker direct prediction, which needn't agree with it. This cell was quenched with the gradient, and the glasses in the method's own check against measurements with the direct forces. The optical permittivity is from r²SCAN in VASP.", "check_against_measurements": {"summary": "Barriers for holes were compared with 18 photoemission values from three groups, mostly of simple oxides on GaN. A change of insulator within one group's values was 0.63 eV off, against 1.03 eV for predicting no change, but among the metal oxides alone it was hardly better than predicting no change. Barriers for electrons failed the same check (1.6 eV off, no better than no change), and oxynitrides, the interface's own dipole and the other properties are unchecked.", "properties": {"barrier for holes": {"bar": "missed, with an error in a change of 0.63 eV, where 0.5 was allowed and predicting no change gives 1.03", "least_change_taken_as_resolved": "0.65 eV"}}, "failed": {"barrier for electrons": "an error in a change of 1.63 eV, against a bar of 0.50 and 1.60 for predicting no change"}}, "known_limit": "Against 12 measured cases on GaN and SiC, ten of this method's conduction edges were within about 0.8 eV, as often high as low. MgO's was about 3 eV too low, and that of an oxide of Al and Ti 1.5 eV too high. So a change in the barrier for electrons between insulators was no better than predicting none.", "caveats": ["By our own rule, a cell is partly crystallised if its cations' strongest Bragg peak is over half a perfect crystal's. Glassy ones have 0.15 to 0.4 of it, and some lie between.", "The hybrid's gaps of these glasses can miss those of real films by about 2 eV either way. Silica's is 9.9 eV against a measured 8.9 (Afanas'ev and Stesmans, 2000), and MgO's barriers on GaN are 2.3 eV for holes and 0.1 for electrons, against a measured 1.2 and 2.8 (Supardan and colleagues, 2019)."], "quench_ps": 13.8, "partly_crystallised": false, "density_g_cm3": 3.683, "optical_permittivity_zz": 3.889, "gap_ev": {"r2scan": 3.568, "hse06": 4.591, "dielectric_dependent_pbe0": 5.419, "dielectric_dependent_pbe0_with_vibrations": 5.162}, "cations": {"Mg": {"anions_around": 4.667, "median_bond_angstrom": 1.987}, "Nb": {"anions_around": 5.25, "median_bond_angstrom": 1.939}}, "largest_force_left_ev_angstrom": 0.019, "structure_from_learned_potential": {"lattice_angstrom": [[12.03, 0.0, 0.0], [0.0, 12.03, 0.0], [0.0, 0.0, 12.03]], "sites_fractional": [["Mg", 0.6732, 0.6305, 0.8241], ["Nb", 0.793, 0.6689, 0.3607], ["O", 0.574, 0.7404, 0.7527], ["O", 0.3467, 0.8827, 0.0829], ["O", 0.9935, 0.7053, 0.5282], ["O", 0.7459, 0.7556, 0.48], ["O", 0.2917, 0.2899, 0.8732], ["Nb", 0.0547, 0.7799, 0.8434], ["O", 0.7356, 0.9475, 0.5601], ["O", 0.4503, 0.1389, 0.2206], ["Mg", 0.7242, 0.4349, 0.4765], ["O", 0.9718, 0.7033, 0.7416], ["O", 0.9762, 0.3143, 0.5611], ["O", 0.6347, 0.9018, 0.9683], ["Nb", 0.659, 0.0754, 0.9992], ["Nb", 0.2684, 0.632, 0.2916], ["O", 0.1378, 0.4743, 0.8048], ["O", 0.1815, 0.0928, 0.8457], ["O", 0.3935, 0.3966, 0.5432], ["O", 0.1372, 0.8879, 0.7747], ["O", 0.8521, 0.3448, 0.0867], ["Nb", 0.2318, 0.0111, 0.7146], ["Nb", 0.2027, 0.2062, 0.9556], ["O", 0.9484, 0.8487, 0.9326], ["Nb", 0.2649, 0.5679, 0.8461], ["O", 0.6589, 0.2305, 0.9852], ["O", 0.4846, 0.0331, 0.0267], ["Nb", 0.0753, 0.7555, 0.4014], ["O", 0.9665, 0.3191, 0.2805], ["O", 0.1947, 0.6578, 0.4424], ["O", 0.8304, 0.5599, 0.4784], ["O", 0.2605, 0.3076, 0.0941], ["O", 0.2631, 0.5333, 0.1777], ["O", 0.3203, 0.8929, 0.6506], ["Nb", 0.5236, 0.0805, 0.7092], ["O", 0.4158, 0.8852, 0.8423], ["Nb", 0.1992, 0.0534, 0.4271], ["Nb", 0.4278, 0.782, 0.6896], ["O", 0.1038, 0.1766, 0.3992], ["O", 0.9843, 0.305, 0.7812], ["O", 0.7849, 0.3267, 0.8437], ["O", 0.329, 0.5195, 0.973], ["Nb", 0.296, 0.5312, 0.5587], ["Nb", 0.8184, 0.3697, 0.2391], ["O", 0.5265, 0.2647, 0.3927], ["O", 0.7596, 0.8731, 0.7569], ["O", 0.1199, 0.8965, 0.4282], ["Nb", 0.9254, 0.351, 0.9426], ["O", 0.6747, 0.3007, 0.2242], ["O", 0.3573, 0.6677, 0.5925], ["O", 0.1504, 0.047, 0.5948], ["O", 0.2012, 0.2879, 0.6645], ["O", 0.1455, 0.7239, 0.2563], ["Nb", 0.959, 0.2451, 0.4221], ["O", 0.7993, 0.0244, 0.9663], ["Nb", 0.6672, 0.8052, 0.621], ["Nb", 0.7852, 0.8615, 0.9042], ["O", 0.8838, 0.1114, 0.4427], ["O", 0.5134, 0.2863, 0.7744], ["O", 0.4036, 0.708, 0.2846], ["Nb", 0.3544, 0.024, 0.1595], ["O", 0.4373, 0.4083, 0.2366], ["O", 0.0619, 0.2706, 0.9811], ["Nb", 0.4668, 0.4049, 0.397], ["O", 0.2561, 0.005, 0.2789], ["O", 0.6702, 0.7172, 0.2685], ["O", 0.9249, 0.7353, 0.3227], ["O", 0.5187, 0.7431, 0.0657], ["O", 0.481, 0.3656, 0.0086], ["Nb", 0.5955, 0.1713, 0.2705], ["Nb", 0.8945, 0.6197, 0.6208], ["Nb", 0.0921, 0.3838, 0.6854], ["O", 0.5096, 0.9152, 0.2335], ["O", 0.5859, 0.4923, 0.4187], ["O", 0.6241, 0.4877, 0.8679], ["O", 0.3283, 0.4879, 0.7168], ["O", 0.8127, 0.1707, 0.6471], ["O", 0.6037, 0.1439, 0.5916], ["O", 0.7974, 0.5189, 0.2695], ["O", 0.5426, 0.9329, 0.6697], ["O", 0.7563, 0.7177, 0.9311], ["O", 0.3672, 0.1095, 0.7144], ["Nb", 0.3598, 0.4153, 0.0995], ["Nb", 0.7404, 0.0906, 0.5226], ["Mg", 0.358, 0.3121, 0.7169], ["O", 0.602, 0.0822, 0.8371], ["O", 0.3268, 0.1001, 0.469], ["O", 0.2614, 0.0978, 0.0644], ["O", 0.1451, 0.4972, 0.5784], ["O", 0.1549, 0.678, 0.9019], ["O", 0.8034, 0.3152, 0.401], ["O", 0.6651, 0.083, 0.1567], ["Nb", 0.8367, 0.3158, 0.6942], ["Nb", 0.5888, 0.3444, 0.894], ["O", 0.3551, 0.6876, 0.7998], ["O", 0.9482, 0.4902, 0.9364], ["Nb", 0.4713, 0.8817, 0.9809], ["O", 0.3295, 0.515, 0.3943], ["Nb", 0.5308, 0.7708, 0.2164], ["O", 0.7536, 0.6641, 0.6747], ["O", 0.9258, 0.4833, 0.677], ["O", 0.6647, 0.0893, 0.3819], ["O", 0.5352, 0.7703, 0.5537], ["O", 0.7262, 0.3899, 0.627]]}, "structure_after_r2scan": {"lattice_angstrom": [[11.848, 0.045, -0.026], [0.045, 12.098, -0.177], [-0.026, -0.177, 12.088]], "sites_fractional": [["Mg", 0.6709, 0.6324, 0.8236], ["Nb", 0.7876, 0.662, 0.3604], ["O", 0.5735, 0.7455, 0.7565], ["O", 0.3412, 0.8861, 0.0765], ["O", 0.9911, 0.7103, 0.5316], ["O", 0.7404, 0.7482, 0.4831], ["O", 0.2937, 0.2907, 0.8712], ["Nb", 0.0585, 0.7806, 0.8462], ["O", 0.737, 0.9429, 0.5579], ["O", 0.4467, 0.1405, 0.223], ["Mg", 0.7261, 0.4342, 0.4801], ["O", 0.9771, 0.7004, 0.7439], ["O", 0.9738, 0.3109, 0.5639], ["O", 0.6335, 0.9029, 0.9662], ["Nb", 0.6577, 0.0775, 0.0002], ["Nb", 0.2652, 0.6288, 0.2889], ["O", 0.1397, 0.4784, 0.8097], ["O", 0.181, 0.0949, 0.8468], ["O", 0.3961, 0.4028, 0.5396], ["O", 0.1384, 0.8865, 0.7753], ["O", 0.8531, 0.3455, 0.0871], ["Nb", 0.2282, 0.0105, 0.7158], ["Nb", 0.2057, 0.2107, 0.9556], ["O", 0.9512, 0.851, 0.9343], ["Nb", 0.2708, 0.5713, 0.849], ["O", 0.663, 0.2295, 0.9855], ["O", 0.4818, 0.0347, 0.0276], ["Nb", 0.0715, 0.7544, 0.4045], ["O", 0.9673, 0.3059, 0.2789], ["O", 0.1885, 0.6523, 0.4402], ["O", 0.8331, 0.5578, 0.4796], ["O", 0.2707, 0.3086, 0.0915], ["O", 0.2615, 0.5301, 0.174], ["O", 0.3191, 0.8931, 0.6468], ["Nb", 0.5225, 0.0794, 0.71], ["O", 0.4107, 0.8936, 0.839], ["Nb", 0.1991, 0.0482, 0.4306], ["Nb", 0.4253, 0.7843, 0.6905], ["O", 0.1084, 0.1761, 0.4055], ["O", 0.9841, 0.3089, 0.782], ["O", 0.7818, 0.3257, 0.8423], ["O", 0.3404, 0.5233, 0.9724], ["Nb", 0.2923, 0.5324, 0.557], ["Nb", 0.8194, 0.3641, 0.2399], ["O", 0.5307, 0.2713, 0.393], ["O", 0.7616, 0.8726, 0.7558], ["O", 0.1217, 0.8945, 0.431], ["Nb", 0.9232, 0.353, 0.9434], ["O", 0.6761, 0.2955, 0.2238], ["O", 0.348, 0.6687, 0.5955], ["O", 0.1458, 0.0483, 0.5982], ["O", 0.203, 0.2942, 0.6603], ["O", 0.141, 0.7216, 0.2581], ["Nb", 0.9593, 0.2404, 0.4227], ["O", 0.7999, 0.0242, 0.9676], ["Nb", 0.6667, 0.8037, 0.6227], ["Nb", 0.7862, 0.8626, 0.9033], ["O", 0.884, 0.108, 0.4397], ["O", 0.5173, 0.2838, 0.7715], ["O", 0.4004, 0.7069, 0.2776], ["Nb", 0.3489, 0.0254, 0.1588], ["O", 0.446, 0.4153, 0.2338], ["O", 0.0638, 0.2762, 0.9803], ["Nb", 0.4708, 0.4124, 0.3947], ["O", 0.2517, 0.0074, 0.2778], ["O", 0.6671, 0.7175, 0.2675], ["O", 0.9199, 0.7285, 0.3255], ["O", 0.5172, 0.7472, 0.0609], ["O", 0.4913, 0.3667, 0.0051], ["Nb", 0.5936, 0.1696, 0.273], ["Nb", 0.8967, 0.6187, 0.6216], ["Nb", 0.0922, 0.3893, 0.6893], ["O", 0.5028, 0.9164, 0.2317], ["O", 0.5911, 0.4999, 0.4193], ["O", 0.6225, 0.4881, 0.8622], ["O", 0.3297, 0.4911, 0.7162], ["O", 0.8156, 0.1673, 0.6441], ["O", 0.604, 0.1387, 0.5931], ["O", 0.7975, 0.5138, 0.2718], ["O", 0.5431, 0.9318, 0.6675], ["O", 0.7584, 0.7202, 0.9292], ["O", 0.3653, 0.1079, 0.7142], ["Nb", 0.3698, 0.4172, 0.0959], ["Nb", 0.7398, 0.0843, 0.5207], ["Mg", 0.36, 0.3189, 0.717], ["O", 0.5996, 0.0814, 0.839], ["O", 0.3315, 0.084, 0.4746], ["O", 0.2574, 0.1012, 0.0654], ["O", 0.1394, 0.5005, 0.581], ["O", 0.1594, 0.6812, 0.9075], ["O", 0.8043, 0.3142, 0.4018], ["O", 0.664, 0.0821, 0.1578], ["Nb", 0.838, 0.3125, 0.6907], ["Nb", 0.5989, 0.344, 0.8876], ["O", 0.3575, 0.6914, 0.802], ["O", 0.9435, 0.4914, 0.9395], ["Nb", 0.4685, 0.8849, 0.9771], ["O", 0.3295, 0.5165, 0.3927], ["Nb", 0.5276, 0.7726, 0.2118], ["O", 0.7541, 0.6631, 0.6757], ["O", 0.9248, 0.4828, 0.6776], ["O", 0.6607, 0.0846, 0.3825], ["O", 0.5312, 0.7632, 0.5581], ["O", 0.7241, 0.3854, 0.6274]]}, "run_times": ["r²SCAN and HSE06 on the channel's crystal in our DFT code (4 atoms): 11 s on 16 vCPUs (Intel Xeon).", "melt and quench of the insulator on the channel with PET-MAD, 10 runs (281 atoms): 823 to 2,126 s each on 16 vCPUs (AMD EPYC, Intel Xeon).", "r²SCAN relaxation of the stack in our DFT code, 10 runs (371 atoms): 437 to 1,902 s each on 16 vCPUs (AMD EPYC, Intel Xeon).", "melt, quench and vibrations of the glass with PET-MAD, on its energy's gradient, 6 runs (104 atoms): 2,005 to 3,654 s each on 4 vCPUs (AMD EPYC, Intel Xeon).", "r²SCAN relaxation of the glass in our DFT code, 6 runs (104 atoms): 171 to 1,879 s each on 16 vCPUs (AMD EPYC, Intel Xeon).", "levels of the glass in our DFT code, once with HSE06 and twice with dielectric-dependent PBE0, 6 runs (104 atoms): 229 to 874 s each on 16 vCPUs (AMD EPYC, Intel Xeon)."]}